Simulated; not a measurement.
{"formula": "MgTi4Ru5", "space_group": "P4/mmm", "property": "plasma frequency and Fermi velocity", "method": {"name": "r²SCAN", "program": "The DFT code and BoltzTraP2 26.3.1", "known_error": "In our tests on 28 metals, its plasma frequencies missed the measured ones by 13% in the median and were mostly too high, most of all in the magnets Fe and FeSn, at 1.7 and 2.6 times the measured."}, "notes": ["BoltzTraP2 interpolated the bands from 891 irreducible k-points. The sums over the Fermi surface are at 300 K, without spin–orbit coupling. The plasma frequency is Drude's, unscreened. All electrons are taken to have one mean free path λ, which isn't calculated. Correlations that make electrons heavier are left out."], "structure": {"cell": {"a": 3.069, "c": 15.442}, "sites": [["Mg", "1a", 0, 0, 0], ["Ti", "2g", 0, 0, 0.1983], ["Ti", "2g", 0, 0, 0.3995], ["Ru", "1d", 0.5, 0.5, 0.5], ["Ru", "2h", 0.5, 0.5, 0.1102], ["Ru", "2h", 0.5, 0.5, 0.3042]], "relaxed_in": "r²SCAN", "starting_structure": "a calculated one from the Alexandria database"}, "values": {"plasma_frequency_eV": 4.78, "rms_fermi_velocity_1e5_m_per_s": 5.39, "resistivity_times_mean_free_path_1e-16_ohm_m2": 13.0, "lowest_plasma_frequency_eV": 4.77, "highest_plasma_frequency_eV": 4.78, "resistivity_times_mean_free_path_along_best_axis_1e-16_ohm_m2": 12.6, "resistivity_times_mean_free_path_along_worst_axis_1e-16_ohm_m2": 13.2}, "ground_state": {"method": "r²SCAN", "program": "dft", "energy_above_hull_meV_per_atom": 12, "magnetic_order": "none"}, "notes_on_the_results": {"notes": ["The plasma frequency is 4.77 eV in the ab plane and 4.78 along c, with a root mean square of 4.78. On their own k-mesh, these sums have 0.44 states per eV and atom at the Fermi level.", "The resistivity times λ is 13.2 × 10⁻¹⁶ Ω m² in the ab plane and 12.6 along c, with a harmonic mean of 13.0."]}, "run_times": {"this_property": ["r²SCAN single point with band energies (10 atoms, 324 k-points, bands at 63 k-points): 12 s on 4 vCPUs (AMD EPYC).", "r²SCAN single point with band energies, 6 runs (10 atoms, 324 k-points): from 7 s (bands at 144 k-points) to 19 s (bands at 891 k-points) on 16 vCPUs (AMD EPYC), summing to 90 s.", "BoltzTraP2, band interpolation and Boltzmann transport, 4 runs (10 atoms, 10 bands): from 10 s (63 irreducible k-points) to 25 s (891 irreducible k-points) on 4 vCPUs (AMD EPYC), summing to 59 s.", "Together these used 29 vCPU-minutes."]}}